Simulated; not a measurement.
{"formula": "K2ZnSiSe4", "space_group": "Fddd", "property": "Bader charges", "method": {"name": "r²SCAN+rVV10, with Bader's analysis of the density", "program": "our DFT code", "known_error": "In our tests on over 100 crystals, our DFT code's and VASP's mean charges of an element differed by 0.01 e in the median, and by about 0.3 e at most, in perchlorates, where our DFT code's match a calculation with all the electrons."}, "notes": ["A Bader charge is not an oxidation state: in a salt it's usually smaller, and in an alloy it also counts how the atoms share the space.", "Our own script averages the atoms' charges, and gives any maximum of the density on a bond between two like atoms of a non-metal or metalloid to those atoms.", "The remaining notes are on the crystal's structure and ground state.", "The gap in r²SCAN+rVV10 is typically 20 to 30% too narrow, by our tests."], "values": {"mean_charges_e": {"K": 0.84, "Zn": 0.81, "Si": 2.23, "Se": -1.18}, "mean_basin_volumes_Å3": {"K": 22.7, "Zn": 14.8, "Si": 8.1, "Se": 39.2}}, "structure": {"origin_choice": 2, "cell": {"a": 6.023, "b": 13.305, "c": 22.463}, "sites": [["K", "16g", 0.125, 0.125, 0.4412], ["Zn", "8a", 0.125, 0.125, 0.125], ["Si", "8b", 0.125, 0.125, 0.625], ["Se", "32h", 0.1002, 0.278, 0.933]], "relaxed_in": "r²SCAN+rVV10", "starting_structure": "a calculated one from the Alexandria database"}, "ground_state": {"method": "r²SCAN+rVV10", "program": "our DFT code", "energy_above_hull_meV_per_atom": 6, "magnetic_order": "none"}, "run_times": {"this_property": ["Our DFT code, r²SCAN+rVV10 single point with Bader charges (16 atoms, 96 k-points): 26 s on 16 vCPUs (Intel Xeon)."]}}